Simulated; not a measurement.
{"formula": "SrTeS3", "space_group": "P2_12_12_1", "property": "spin–orbit splittings at the band edges", "method": {"name": "r²SCAN with spin–orbit coupling", "program": "dft", "known_error": "In our tests on 11 semiconductors with no atom heavier than tellurium, r²SCAN's split-off energies were typically 5% under the measured ones (in Carrier and Wei, arXiv:cond-mat/0403409), while its gaps are usually too narrow, and its spin splittings have had only one test against measurement (Sakano et al., arXiv:1205.3005)."}, "notes": ["The bands, and so the gap, were made self-consistent with spin–orbit coupling, with no atom moved.", "Coordinates of k are in the reciprocal axes of the conventional cell.", "The remaining notes are on the crystal's structure and ground state.", "The gap in r²SCAN+rVV10 is typically 20 to 30% too narrow, by our tests."], "caution": "The crystal's structure or ground state is in some doubt; see the notes after the results.", "values": {"r²SCAN_gap_without_the_coupling_eV": 1.61, "r²SCAN_gap_with_the_coupling_eV": 1.53, "valence_top_at": "near k = (0.31, 0, 0)", "conduction_bottom_at": "near k = (0, 0.08, 0)", "valence_spin_splitting_meV": 10, "conduction_spin_splitting_meV": 19, "conduction_spin_splitting_coefficient_α_eV_Å": 0.15}, "structure": {"cell": {"a": 4.271, "b": 8.147, "c": 14.368}, "sites": [["Sr", "4a", 0.0148, 0.1566, 0.1652], ["Te", "4a", 0.1091, 0.4051, 0.5741], ["S", "4a", 0.0094, 0.7787, 0.1377], ["S", "4a", 0.0178, 0.56, 0.7137], ["S", "4a", 0.0402, 0.4037, 1.0001]], "relaxed_in": "r²SCAN+rVV10", "starting_structure": "a guess, made by putting other elements into another crystal's structure, and relaxing or resizing it with learned potentials"}, "ground_state": {"method": "r²SCAN+rVV10", "program": "dft", "energy_above_hull_meV_per_atom": 0, "magnetic_order": "none"}, "notes_on_the_results": {"notes": ["Without the coupling, the conduction edge at Γ has three levels within 348 meV. With it, the second pair of levels there lies 262 meV higher than the first, and the third 406 meV higher. The closest fit to one threefold level has a split-off energy of 179 meV. That doesn't count as a value, since levels so far apart may be unrelated, and fit by chance.", "Without the coupling, the valence edge isn't a threefold level that lies clear of the other bands, so it gets no split-off energy.", "Spins at the valence edge: the band's two branches lie 10 meV apart, with their spins along [1 0 0]. The edge is a valley away from the k-points at which time reversal makes them meet, so it has no linear coefficient.", "Spins at the conduction edge: the band's two branches lie 19 meV apart. The edge lies 0.064 Å⁻¹ from Γ, where time reversal makes them meet, and 6.5 meV lower than the band there. Near Γ they part by 2αk, with a linear coefficient α of 0.15 eV Å along [0 1 0] and 0.06 across it. The spins point towards the point or away from it, in a radial pattern, one way where k lies along [1 0 0] and the other way where it lies across that. Their component along any one axis makes up at most 67% of their squared length, with each direction of k weighted by its splitting squared. Rashba's pattern makes up 0% of the spins' squared length, with the same weights.", "The remaining notes are on the crystal's structure and ground state.", "Only estimates put some other structures of this formula higher, so one may still be lower. They rest partly on a stored DFT result in the DFT code's r²SCAN, shifted by a fit to the scale of the DFT code's r²SCAN+rVV10, and partly on a structure that a learned potential relaxed, and DFT didn't."]}, "run_times": {"this_property": ["r²SCAN single point, 2 runs (20 atoms): 17 s (24 k-points) and 28 s (84 k-points) on 4 vCPUs (AMD EPYC).", "r²SCAN single point with band energies (20 atoms, 24 k-points, bands at 45 k-points): 21 s on 16 vCPUs (AMD EPYC).", "r²SCAN single point with band energies (20 atoms, 24 k-points, bands at 11 k-points): 27 s on 4 vCPUs (AMD EPYC).", "r²SCAN+SOC single point with band energies (20 atoms, 24 k-points, with a search for the band edges over many further k-points): 2.1 min on 16 vCPUs (AMD EPYC).", "Together these used 44 vCPU-minutes."]}}